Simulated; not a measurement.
{"formula": "CuCrS2", "space_group": "R3m", "property": "refractive index and optical absorption", "method": {"name": "r²SCAN by independent particles, moved to HSE06's gap, without excitons, local fields, phonons or spin–orbit coupling", "program": "dft", "known_error": "We have no test on magnets, and in our tests on 54 other crystals with direct gaps over 1.2 eV, it missed the refractive index measured below the gap by 3% on average."}, "notes": ["In a magnet one shift for all transitions is crude, and those within an ion's own shell, which colour many such crystals, are missing.", "HSE06 can open a false gap in a magnetic chalcogenide, pnictide or intermetallic compound of V, Cr, Fe, Co or Ni that is really a metal, or make a real gap far too wide: in one of our tests three times the measured one.", "The onsets share the error of HSE06's gap. In our tests on 44 magnetic insulators of 3d metals, HSE06 missed the measured gap, mostly an edge of absorption, by 0.7 eV on average, and was usually too wide.", "The remaining notes are on the crystal's structure and ground state.", "r²SCAN can choose the wrong magnetic order, or give one to a crystal that really has none."], "caution": "Some of these results are doubtful; see the notes after them.", "structure": {"cell": {"a": 3.513, "c": 18.343}, "sites": [["Cu", "3a", 0, 0, 0], ["Cr", "3a", 0, 0, 0.1466], ["S", "3a", 0, 0, 0.4007], ["S", "3a", 0, 0, 0.8807]], "relaxed_in": "r²SCAN", "starting_structure": "a measured one from the Crystallography Open Database"}, "values": {"refractive_index_at_long_wavelengths": 3.13, "electronic_permittivity": 9.77, "refractive_index_at_589_nm": 3.85, "refractive_index_at_589_nm_by_polarisation": {"across c": 3.71, "along c": 4.12}, "birefringence_at_long_wavelengths": 0.165, "birefringence_at_589_nm": 0.412, "abbe_number": null, "onset_of_direct_absorption_at_1_per_μm_eV": 2.21, "onset_above_band_gap_eV": 0.67, "onset_of_direct_absorption_at_10_per_μm_eV": 2.38, "direct_absorption_at_589_nm_per_μm": 0, "efficiency_of_an_ideal_solar_cell_0.5_μm_thick_by_direct_absorption_percent": 11.6}, "ground_state": {"method": "r²SCAN", "program": "dft", "energy_above_hull_meV_per_atom": 10, "magnetic_order": "antiferromagnetic"}, "notes_on_the_results": {"notes": ["Every transition is moved up by 0.95 eV, which makes the least direct gap 2.21 eV, as in HSE06. The band gap in HSE06 is 1.54 eV, and without phonons nothing is absorbed between the two.", "The transition across r²SCAN's least direct gap is weak: its Kane energy 2|p|²/m is 0.50 eV, as a mean over polarisations (0.00 across c and 1.5 along c). No transition at that point up to 3.0 eV higher has a mean Kane energy of 1 eV.", "Some polarisation reaches 1 per μm at 2.21 eV, and at 2.30 eV all of them do, a spread of 0.08 eV. By axis, it is first reached at 2.30 eV across c and 2.21 eV along c.", "Up to 9 eV, the mean ε₂, smoothed, has peaks of 17 at 2.9 eV and 7.2 at 6.9 eV.", "The mean index rises by 0.6551 from 656 to 486 nm, for an Abbe number of 4.4, which doesn't count, since the crystal absorbs at or near those wavelengths.", "Sunlight (AM1.5G) offers 27.6 mA/cm² above the band gap of 1.54 eV, of which a film 500 nm thick on a mirror, with no reflection at its front, absorbs 10.4. With only the radiative loss of a perfect absorber with that gap, a film's efficiency would be 11.6%. That counts only direct absorption. With so indirect a gap a real film also absorbs with a phonon's help, as silicon does, and could be far more efficient.", "The remaining notes are on the crystal's structure and ground state.", "Learned potentials relaxed some other structures of this formula and put them higher, and DFT didn't calculate them, so one may still be lower.", "Without a U, the gap in r²SCAN of a compound with moments on an open d shell can be several times too narrow."]}, "run_times": {"this_property": ["HSE06 single point with band energies (8 atoms, 64 k-points, bands at 4 k-points, spin-polarised): 93 s on 16 vCPUs (AMD EPYC).", "r²SCAN single point with independent-particle optics, 2 runs (8 atoms, 800 k-points, spin-polarised): 47 s (1 k-point for the optics, 22 empty bands) and 3.7 min (38 empty bands) on 16 vCPUs (Intel Xeon).", "Together these used 96 vCPU-minutes."]}}